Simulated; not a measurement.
{"formula": "NiMnNp2S5", "space_group": "Cmc2_1", "property": "band gap", "method": {"name": "HSE06, without phonons or spin–orbit coupling", "program": "dft", "known_error": "We have no test on such magnets, and in our tests on four magnetic dioxides of actinides HSE06 missed the measured gap by 0.3 eV on average."}, "notes": ["The least direct gap is taken within one spin.", "HSE06's band edges were sought on its k-mesh, at points where the ground state's bands lie at or near their edges, and where its own levels pointed to a narrower gap. So a place that symmetry doesn't fix is usually taken from those bands, and is only rough.", "HSE06 can open a false gap in a magnetic chalcogenide, pnictide or intermetallic compound of V, Cr, Fe, Co or Ni that is really a metal, or make a real gap far too wide: in one of our tests three times the measured one.", "HSE06 with spin–orbit coupling isn't set up here for magnets.", "Spin–orbit coupling, which is left out, splits a partly filled f shell, and may change this gap markedly.", "Coordinates of k are in the reciprocal axes of the conventional cell.", "The remaining notes are on the crystal's structure and ground state.", "A partly filled 5f shell has several states in r²SCAN, and a calculation can end in one that is up to 0.1 eV per atom above the lowest, with another gap and another ranking of the magnetic orders.", "The ground state's moments on neptunium are the spins alone, without the orbital moments that spin–orbit coupling brings. The real moments on neptunium, and their order, may be quite different, or they may vanish.", "r²SCAN puts the filled 5f levels of neptunium too high and the empty ones too low, which can close a gap, and then makes its magnetic order unreliable.", "Without a U, r²SCAN can turn an insulating sulfide or selenide with moments into a metal, as r²SCAN did GaV₄S₈ in our tests, though most such metals had no gap in HSE06 either.", "r²SCAN can give a metal moments that are too large, or that the real one lacks, and can choose the wrong order."], "caution": "Some of these results are doubtful; see the notes after them.", "structure": {"cell": {"a": 3.821, "b": 15.985, "c": 11.428}, "sites": [["Ni", "4a", 0, 0.0659, 0], ["Mn", "4a", 0, 0.3198, 0.4085], ["Np", "4a", 0, 0.3755, 0.7412], ["Np", "4a", 0, 0.3834, 0.0974], ["S", "4a", 0, 0.0023, 0.1727], ["S", "4a", 0, 0.1625, 0.4217], ["S", "4a", 0, 0.194, 0.7604], ["S", "4a", 0, 0.1933, 0.0794], ["S", "4a", 0, 0.4804, 0.4123]], "relaxed_in": "r²SCAN", "starting_structure": "a calculated one from the Alexandria database"}, "values": {"band_gap_eV": 0.95, "gap_type": "indirect", "valence_top_at": "near k = (0.13, 1, 0.43)", "conduction_bottom_at": "zone-boundary point k = (0.5, 0.5, 0)", "least_direct_gap_eV": 1.23, "least_direct_gap_at": "zone-boundary point k = (0.5, 0.5, 0)", "band_gap_with_spin_orbit_eV": null}, "ground_state": {"method": "r²SCAN", "program": "dft", "energy_above_hull_meV_per_atom": 53, "band_gap_eV": 0.0, "band_gap_with_spin_orbit_eV": 0.0, "magnetic_order": "ferrimagnetic", "kind_of_order_is_decided_in_this_method": false}, "notes_on_the_results": {"notes": ["Both edges belong to the majority spin.", "HSE06's state is the lower of two that were found with the d or f orbitals filled differently, by 10 meV per atom.", "The structure was relaxed as a metal's, since r²SCAN leaves it no gap.", "The remaining notes are on the crystal's structure and ground state.", "The magnetic order is undecided, since the lowest states are too close to rank with confidence.", "Spin–orbit coupling takes the ground state's density of states at the Fermi level from 0.30 to 0.58 per eV per atom. So large a change may come from a sharp peak, and is then unreliable."]}, "run_times": {"this_property": ["HSE06 single point with band energies (18 atoms, 81 k-points, bands at 8 k-points, spin-polarised): 99 min on 16 vCPUs (Intel Xeon).", "HSE06 single point with band energies (18 atoms, 81 k-points, bands at 8 k-points, spin-polarised): 24 min on 32 vCPUs (Intel Xeon).", "PBEsol+U single point, 6 runs (18 atoms, 10 k-points, spin-polarised): 51 s to 7.1 min each on 4 vCPUs (Intel Xeon), summing to 12 min.", "PBEsol+U search for the lowest filling of the orbitals (18 atoms, 10 k-points, spin-polarised, light settings): 5.1 min on 4 vCPUs (Intel Xeon).", "Together these used 41 vCPU-hours."]}}